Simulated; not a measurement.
{"step": "Ru(EtCp)* → Ru* + (EtCp)*", "abbreviations": {"EtCp": "ethylcyclopentadienyl, C7H9"}, "face": "RuAl(100)", "about": "Part of a network of reactions for the thermal atomic layer deposition of RuAl on itself. The slab was cut from the crystal at rev-vdW-DF2's lattice (a = 2.993 Å), and is 8.8 Å thick, with its lowest 57% of atoms held and Al outermost. In rev-vdW-DF2 it had the lowest surface energy of 8 endings of 5 low-index faces that aren't polar, each in its smallest cell, at chemical potentials midway between those of the film's equilibria with its two neighbouring solids. In rev-vdW-DF2's tests of this slab with Cl, CO and an adatom, a finer k-mesh than the energies' moved an energy of adsorption by up to 0.02 eV (0.9%), a wider cell (where the site was the same) by 0.02 eV (0.9%), and more held layers by 0.02 eV (1.2%), where the percentages are of those energies' mean size.", "method": "Plane-wave PAW DFT in our DFT code. rev-vdW-DF2 made the structures and vibrations, from starts that learned potentials proposed, and r²SCAN+rVV10, optB88-vdW and RPBE are single points on those structures. optB88-vdW is close kin to rev-vdW-DF2, so their agreement shows little, and RPBE has no dispersion, so it binds large fragments too weakly. A star marks what is adsorbed. Each fragment is alone in its cell on a clean face, where a film that grows is crowded and rough. Energies are electronic, with no zero-point energy unless they say so. The slab is Al48Ru36, with its lowest 48 atoms held, in a cell of 1.07 nm² by 27.5 Å, with a dipole correction. Its k-mesh is 2×2 shifted for structures and 3×3 for energies, which are extrapolated from a Gaussian smearing of 0.2 eV. Each energy had a search for lower electronic states. rev-vdW-DF2's also tested for a magnet, and the other methods have spin only where it found one. Wavenumbers are with the slab held still, so by the reduced mass the stretch of a bond to one of its atoms is too low, by up to about half where that atom is much the lighter. Reactants and products are each at their lowest found, and apart, from runs that aren't among those timed here. Atoms count as bonded within 1.22 times the sum of their covalent radii plus 0.1 Å, and hollows of different stacking aren't told apart.", "search": "The learned potential PET-MAD began 64 scans, and refined the lowest. Another learned potential climbed from 32 copies of the lowest tops. DFT tried 2 of the lowest paths, and a lower one may exist. Moves between sites and conformers are taken to be faster than the step. One calculator jumped between all these structures, which is the likely cause of any warning on its trajectory's energy.", "known_errors": ["Against 15 barriers of small molecules on Ru, Rh, Ir and NiAl, derived from measurements (three are those of functionals that match molecular beams, one of them RPBE), the mean absolute error was 0.41 eV (46% of the mean size) in rev-vdW-DF2, 0.50 (55%) in r²SCAN+rVV10, 0.35 (39%) in optB88-vdW and 0.16 (18%) in RPBE. On average rev-vdW-DF2 put the 7 from the gas 0.56 eV (77%) too low, the 5 splittings on the surface 0.29 eV (31%) too low and the 3 recombinations 0.28 eV (22%) too high. In rev-vdW-DF2, 29 differences between them of over 0.2 eV (0.87 on average) were 58% off, and 86% had the right sign. So rev-vdW-DF2 missed our pass mark (0.2 eV and 25%, with differences under 50% off and 85% right in sign). RPBE met it. Trends between faces are barely tested. No measured case had a halogen, a precursor or a large ligand, or was on Mo or a silicide.", "In all 26 whole reactions that were checked against tabulated enthalpies (of metal halides, carbonyls and RuO₄), all four methods put the way from the gaseous precursor to the film too far uphill, by a mean 1.6 to 1.9 eV a molecule (47% to 57% of the mean size). Their spread doesn't show this error, and how it's shared among the steps is unknown.", "A random 162 steps were searched again on PET-MAD alone, about three times as hard and from another seed. In rev-vdW-DF2 its top was over 0.1 eV lower (about 14% of a typical barrier) in 24, and that much higher in 11. Only 10 of the lower ones were converged saddles that lead to the products, and those were at most 0.5 eV lower.", "As a test of the program alone, VASP made r²SCAN+rVV10 single points on the same structures for 1099 steps of smaller fragments without spin. Its barriers differed from our DFT code's by a mean 0.004 eV (0.6% of their mean size), and by at most 0.03."], "outcome": "On the lowest proposed path DFT found no saddle, and its products relaxed straight back to the reactants. The path may rise further, so the barrier is a lower bound for it. The top is no stationary point: DFT relaxed it with its reacting coordinates held where PET-MAD's path was highest, and with springs on any other bond within the adsorbate that was about to part.", "top_above_the_reactants_eV": {"rev-vdW-DF2": 1.68, "r²SCAN+rVV10": 1.92, "optB88-vdW": 1.54, "RPBE": 1.68, "range": "0.38 eV, 22% of their mean size (0.38 eV without RPBE)"}, "reaction_energy_eV": {"rev-vdW-DF2": 1.53, "r²SCAN+rVV10": 1.82, "optB88-vdW": 1.39, "RPBE": 1.45, "range": "0.43 eV, 28% of their mean size (0.43 eV without RPBE)", "signs": "agree"}, "rates": {"about": "By transition-state theory, at kT/h over the highest in free energy of the top and the two sides, with no tunnelling, diffusion or count of equivalent paths. Where two fragments meet, a constant is per site, and is to be multiplied by both coverages. The adsorbate's atoms vibrate harmonically on a rigid slab, with imaginary modes and those under 50 cm⁻¹ raised to that, which understates the entropy of what is loosely bound.", "°C": [200, 300, 400], "forward": {"rev-vdW-DF2_zero_point_change_to_the_top_eV": -0.06, "rev-vdW-DF2_prefactor_over_the_top_at_300_°C_per_s": "8.4e+12", "log10_rate_constant_per_s": {"rev-vdW-DF2": [-4.4, -1.3, 0.9], "r²SCAN+rVV10": [-7.0, -3.4, -1.0], "optB88-vdW": [-2.9, -0.1, 1.9], "RPBE": [-4.3, -1.3, 0.9], "range": [4.1, 3.3, 2.9], "range_without_RPBE": [4.1, 3.3, 2.9]}}, "backward": {"rev-vdW-DF2_zero_point_change_to_the_top_eV": -0.02, "rev-vdW-DF2_prefactor_over_the_top_at_300_°C_per_s": "2.6e+12", "log10_rate_constant_per_s": {"rev-vdW-DF2": [11.1, 11.3, 11.5], "r²SCAN+rVV10": [11.6, 11.7, 11.8], "optB88-vdW": [11.0, 11.3, 11.4], "RPBE": [10.2, 10.6, 10.9], "range": [1.4, 1.1, 0.9], "range_without_RPBE": [0.6, 0.4, 0.4]}}}, "in_rev-vdW-DF2": {"apart": {"Ru(EtCp)*": "Ru to 4 Al and 1 Ru", "Ru*": "Ru to 4 Al and 1 Ru", "(EtCp)*": "C to 1 Al"}, "along_the_path": {"before": {"eV_against_the_top_on_the_structures_mesh": -0.26, "parting_Ru1–C12_Å": 2.21, "bonded": "Ru to 4 Al and 1 Ru; C to 1 Al"}, "top": {"eV_against_the_top_on_the_structures_mesh": 0.0, "parting_Ru1–C12_Å": 2.94, "bonded": "Ru to 4 Al and 1 Ru; C to 1 Al"}}, "at_the_top": {"bonds_to_the_slab_Å": {"Ru1–Al(s)": [2.43, 2.44, 2.48, 2.5], "Ru1–Ru(s)": [2.97], "C16–Al(s)": [2.28]}, "own_bonds_Å": {"C2–C6": 1.54, "C6–C9": 1.5, "C9–C10": 1.41, "C10–C12": 1.44, "C12–C14": 1.39, "C9–C16": 1.45, "C14–C16": 1.44}, "bader_charge_e": -2.67, "bader_charges_e": {"Ru1": -1.91, "C2": 0.04, "C6": 0.05, "C9": -0.1, "C10": -0.16, "C12": -0.08, "C14": -0.08, "C16": -0.41}, "work_function_eV": {"clean": 3.36, "with_it": 3.54}, "d_band_centre_of_the_bonded_atoms_when_clean_eV": -1.24, "largest_move_of_a_slab_atom_Å": 0.21, "wavenumbers_cm-1": "29i 49 62 70 107 119 129 132 175 191 202 218 331 404 588 601 629 688 717 776 788 811 835 891 956 990 1012 1023 1033 1060 1183 1203 1236 1270 1323 1353 1368 1393 1416 1440 1449 1468 2850 2887 2941 2968 3010 3017 3043 3092 3109", "structure_Å": "Ru1 0.00 0.00 1.52; C2 -5.32 3.97 4.35; H3 -5.73 3.01 4.70; H4 -6.08 4.75 4.50; H5 -4.44 4.21 4.97; C6 -4.93 3.88 2.86; H7 -4.55 4.87 2.54; H8 -5.85 3.68 2.28; C9 -3.91 2.82 2.60; C10 -2.53 2.94 2.81; H11 -2.00 3.88 3.00; C12 -1.98 1.63 2.97; H13 -0.94 1.41 3.27; C14 -3.01 0.70 2.80; H15 -2.92 -0.38 2.90; C16 -4.22 1.41 2.47; H17 -5.22 1.01 2.69; Ru(s) 0.08 -0.08 -1.45; Al(s) -0.35 1.92 0.07; Al(s) 2.04 0.31 0.14; Al(s) -1.92 -0.46 0.07; Al(s) 0.47 -2.03 0.14; Al(s) -4.46 1.19 0.21"}}, "run_times": ["a search for a fragment's poses with the learned potential PET-MAD (101 atoms): 737 s on 16 vCPUs (AMD EPYC).", "a search for a step's saddles with the learned potential PET-MAD (101 atoms): 6,517 s on 16 vCPUs (AMD EPYC).", "rev-vdW-DF2 search for a saddle and its ends in our DFT code, with the learned potential PET-MAD choosing the steps (101 atoms): 864 s on 16 vCPUs (AMD EPYC).", "rev-vdW-DF2 relaxation of a slab in our DFT code (84 atoms): 28 s on 16 vCPUs (AMD EPYC).", "rev-vdW-DF2 single point on a slab in our DFT code, with a search for lower electronic states, 3 runs (84 to 101 atoms): 16 to 227 s each on 16 vCPUs (AMD EPYC).", "r²SCAN+rVV10 single point on a slab in our DFT code, with a search for lower electronic states, 2 runs (84 to 101 atoms): 105 to 163 s each on 16 vCPUs (AMD EPYC).", "optB88-vdW single point on a slab in our DFT code, with a search for lower electronic states, 2 runs (84 to 101 atoms): 30 to 57 s each on 16 vCPUs (AMD EPYC).", "RPBE single point on a slab in our DFT code, with a search for lower electronic states, 2 runs (84 to 101 atoms): 25 to 44 s each on 16 vCPUs (AMD EPYC).", "searches for saddles and their ends with a learned potential, and not DFT (101 atoms): 26 s on one shared H100.", "rev-vdW-DF2 force constants of an adsorbate by finite differences in our DFT code, 3 runs (101 atoms): 344 to 583 s each on 16 vCPUs (AMD EPYC)."]}